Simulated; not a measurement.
{"formula": "CaYGaO4", "space_group": "Pnma", "property": "elastic stiffness", "method": {"name": "r²SCAN, from the stresses under strains of about 1% with the atoms relaxed, at 0 K", "program": "dft", "known_error": "In our tests of r²SCAN on semiconductors and insulators without moments, the bulk modulus was typically 6% from the measured one (167 crystals), and the shear modulus 4%, mostly too high (57)."}, "notes": ["The constants are the independent ones, in Voigt's notation, with x along a and y in the plane of a and b.", "The first three moduli are a polycrystal's, as Hill's means of Reuss's and Voigt's bounds, and they give the sound speeds and the Debye temperature. The hydrostatic bulk modulus is a single crystal's, in the limit of zero pressure. The minimum conductivity is Cahill's estimate of what vibrations alone would carry in the same solid fully disordered, at high temperature, and isn't the crystal's.", "An elastically stable crystal can still have unstable vibrations.", "The remaining notes are on the crystal's structure and ground state.", "The gap in r²SCAN is typically 20 to 30% too narrow, by our tests."], "structure": {"cell": {"a": 11.355, "b": 6.56, "c": 5.284}, "sites": [["Ca", "4a", 0, 0, 0], ["Y", "4c", 0.2221, 0.25, 0.497], ["Ga", "4c", 0.4032, 0.25, 0.941], ["O", "4c", 0.0525, 0.25, 0.7068], ["O", "4c", 0.3994, 0.25, 0.2826], ["O", "8d", 0.1699, 0.5323, 0.2713]], "relaxed_in": "r²SCAN", "starting_structure": "a calculated one from the Materials Cloud three-dimensional crystals database, as copied in the data set Massive Atomic Diversity"}, "values": {"bulk_modulus_GPa": 129, "shear_modulus_GPa": 60.1, "young_modulus_GPa": 156, "poisson_ratio": 0.3, "elastically_stable": true, "elastic_constants_GPa": {"C11": 192, "C12": 88.0, "C13": 95.2, "C22": 196, "C23": 88.5, "C33": 234, "C44": 55.6, "C55": 68.9, "C66": 61.4}, "density_g_per_cm3": 4.43, "hydrostatic_bulk_modulus_GPa": 128, "bulk_modulus_bounds_GPa": [128, 129], "shear_modulus_bounds_GPa": [59.8, 60.5], "universal_anisotropy_index": 0.07, "bulk_over_shear_modulus": 2.14, "young_moduli_along_x_y_z_GPa": [136, 145, 173], "linear_compressibilities_along_x_y_z_per_TPa": [2.89, 2.91, 2.0], "longitudinal_sound_speed_km_per_s": 6.87, "transverse_sound_speed_km_per_s": 3.68, "mean_sound_speed_km_per_s": 4.11, "debye_temperature_K": 507, "minimum_lattice_thermal_conductivity_W_per_m_K": 1.4}, "ground_state": {"method": "r²SCAN", "program": "dft", "energy_above_hull_meV_per_atom": 0, "magnetic_order": "none"}, "run_times": {"this_property": ["r²SCAN relaxation in a fixed cell for the elastic constants, 7 runs (28 atoms, 48 k-points): from 12 s (1 step) to 29 s (5 steps) on 16 vCPUs (AMD EPYC), summing to 2.7 min."]}}